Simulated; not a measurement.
{"formula": "La4SnAs2Se", "space_group": "P2/m", "property": "optical response and colour of a metal", "method": {"name": "r²SCAN+rVV10", "program": "dft", "known_error": "In our tests on 21 metals, its reflectance near 633 nm missed the measured one by 4 percentage points in the median, but by 19 to 28 in copper, TiN and AuAl₂, and in an earlier test by 38 in VN."}, "notes": ["The spectrum is that of independent particles, without local fields or spin–orbit coupling. The free electrons' damping isn't calculated, but taken as 0.1 eV. The transitions between bands are smeared by 0.1 eV, and their lifetimes, which would smooth peaks and dips, are left out.", "A reflectance is a flat surface's at normal incidence, and the colour is that of its mirror reflection in daylight. They and ε are means over polarisations. The film is free-standing and has that mean ε, and the sunlight is AM1.5G. The sphere is far smaller than the wavelength, and a value for a range is a mean over photon energy. The dip is the lowest clear local minimum from 390 to 750 nm, and its place is only rough.", "r²SCAN+rVV10 misplaces the f levels of La, so the transitions from or to them are unreliable.", "The lowest plasmon is taken as the first energy at which ε₁ rises through zero with an ε₂ under 2, or under 5 if that zero is sharp. The strongest peak of energy loss can lie far higher. Over 8 eV ε₁ often grazes zero, so the plasmon can be many eV wide, and another zero could have counted. Its energy hasn't been tested against measurement."], "structure": {"cell": {"a": 7.662, "b": 4.395, "c": 7.696, "beta": 109.16}, "sites": [["La", "2m", 0.2472, 0, 0.739], ["La", "2n", 0.2579, 0.5, 0.2617], ["Sn", "1a", 0, 0, 0], ["As", "1f", 0, 0.5, 0.5], ["As", "1g", 0.5, 0, 0.5], ["Se", "1e", 0.5, 0.5, 0]], "relaxed_in": "r²SCAN+rVV10", "starting_structure": "a calculated one from the Alexandria database"}, "values": {"unscreened_plasma_energy_of_free_electrons_eV": 1.75, "least_unscreened_plasma_energy_over_polarisations_eV": 1.4, "polarisation_of_plasmon_and_onset": "in the direction in which the crystal conducts best", "lowest_plasmon_eV": 12.22, "interband_onset_eV": null, "reflectance_percent": {"450 nm": 32, "550 nm": 32, "633 nm": 31, "650 nm": 31}, "permittivity_at_633_nm": {"ε1": 6.5, "ε2": 7.4}, "dip_in_reflectance": {"wavelength_nm": 650, "reflectance_percent": 31}, "interband_ε2": {"0.5 eV": 23, "0.75 eV": 20, "1 eV": 13, "1.25 eV": 10, "1.5 eV": 9.0, "2 eV": 7.4, "3 eV": 8.1, "5 eV": 8.2}, "colour_CIELAB": {"L*": 63, "a*": -1, "b*": 0, "C*": 1}, "sunlight_absorbed_by_an_opaque_piece_percent": 64, "daylight_through_a_10_nm_film_percent": 46, "width_of_hyperbolic_range_eV": 0.0, "absorption_of_a_small_sphere_in_water_um2_per_um3": {"400 to 700 nm": 13, "700 to 1350 nm": 8.2}, "mean_interband_ε2_from_800_to_2500_nm": 15}, "ground_state": {"method": "r²SCAN+rVV10", "program": "dft", "energy_above_hull_meV_per_atom": 52, "magnetic_order": "none"}, "notes_on_the_results": {"notes": ["The free electrons' plasma energy is 1.75 eV (2.0 along b, 1.8 at 33° from c and 1.4 at 52° from a). The plasmon is given for light polarised in the direction in which the crystal conducts best. That polarisation's ε₁ first rises through zero at 0.39 eV, but with an ε₂ of 27 that is too damped to count as a plasmon. The lowest zero that is sharp, or has little loss, is the plasmon at 12.22 eV.", "Up to 8 eV, the mean ε₂ of the transitions between bands has local peaks of 23 at 0.6 eV and 9.4 at 4.0 eV. For light polarised in the direction in which the crystal conducts best, the ε₂ of the transitions between bands is already over 1 at 0.3 eV, the lowest energy that is looked at, so no onset is given. A clear window, in which it stays under 1 just above the plasmon, is looked for only where the plasmon lies under 5 eV.", "The absorption of a small sphere of it in water has no strong, clear peak between 0.5 and 5 eV, but rises to 45 μm² per μm³ by 5 eV. The sphere's plasmon needs ε₁ near −3.5 and a small ε₂.", "From 5.76 eV to 6.38 eV, ε₁ is negative for one polarisation and positive for another, and that is the widest of several such stretches. But to count as hyperbolic it has to be larger in size than ε₂ in both, and no such range is 0.05 eV wide. Within that stretch it comes nearest at 6.29 eV, where ε is −0.45 + 8.2i along b and 0.43 + 7.6i at 3° from a."]}, "run_times": {"this_property": ["r²SCAN+rVV10 single point with independent-particle optics (8 atoms, 250 k-points, 168 bands, k·p interpolation between the k-points): 47 s on 16 vCPUs (AMD EPYC)."]}}